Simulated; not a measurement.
{"formula": "MgMn3Se4", "space_group": "Pmn2_1", "property": "magnetic ordering temperature, exchange couplings and magnons", "method": {"name": "r²SCAN linear response, with a classical Monte Carlo", "program": "The DFT code and UppASD 6.0.2", "known_error": "On insulators it came within a fifth of the measured ordering temperature for 10 of 16 in our first test, but within a quarter for only 3 of 11 in a second, where it gave 0.5 to 5 times the measured one."}, "notes": ["These values belong to the calculated collinear order, which may well not be the real one, and another order would have others.", "The spins are turned slightly, with all the electrons free to relax, and the energy is mapped on E = −Σ J e·e over pairs of unit vectors, so a positive J favours parallel spins.", "The response is on a k-mesh of 24 points, with 332 empty bands and a smearing of 0.05 eV.", "The model leaves out anisotropy, which can hold a collinear order against a small gain.", "The Curie–Weiss temperature is much rougher than an ordering temperature, and can have the wrong sign where couplings compete.", "A coupling's neighbours are the number of such pairs that an atom of its first site has, on average.", "With the same couplings, quantum spins S would have mean-field and Curie–Weiss temperatures (S + 1)/S times as large as these classical ones.", "For Cr, Mn, Fe and Ni, r²SCAN's couplings are about 1.1 to 1.7 times too strong (judging by Alaei et al., arXiv:2504.15764). Classical spins order too low, which partly hides that in the temperature.", "An element's sites are numbered as they come in the structure.", "The remaining notes are on the crystal's structure and ground state.", "Without a U, the gap in r²SCAN+rVV10 of a compound with moments on an open d shell can be several times too narrow.", "r²SCAN+rVV10 can choose the wrong magnetic order, or give one to a crystal that really has none."], "caution": "Some of these results are doubtful; see the notes after them.", "structure": {"cell": {"a": 8.296, "b": 7.153, "c": 6.76}, "sites": [["Mg", "2a", 0, 0.1656, 0], ["Mn", "2a", 0, 0.8319, 0.4991], ["Mn", "4b", 0.2499, 0.3341, 0.4991], ["Se", "2a", 0, 0.1649, 0.3803], ["Se", "2a", 0, 0.8279, 0.8741], ["Se", "4b", 0.2476, 0.6658, 0.374]], "relaxed_in": "r²SCAN+rVV10", "starting_structure": "a calculated one from the Alexandria database"}, "values": {"neel_temperature_K": null, "mean_field_temperature_K": null, "curie_weiss_temperature_K": -504, "model_keeps_the_order": false, "magnon_bandwidth_meV": null, "mean_spins_with_what_they_induce_μB": {"Mn1": 4.85, "Mn2": 4.87}, "chief_couplings": [{"pair": "Mn1–Mn2", "distance_Å": 4.12, "neighbours": 2, "spins": "opposed", "J_meV": -17.4}, {"pair": "Mn1–Mn2", "distance_Å": 4.14, "neighbours": 6, "spins": "67% opposed", "J_meV": -15.7}, {"pair": "Mn2–Mn2", "distance_Å": 4.13, "neighbours": 2, "spins": "half opposed", "J_meV": -14.9}, {"pair": "Mn2–Mn2", "distance_Å": 4.15, "neighbours": 2, "spins": "half opposed", "J_meV": -17.2}]}, "ground_state": {"method": "r²SCAN+rVV10", "program": "dft", "energy_above_hull_meV_per_atom": 32, "magnetic_order": "antiferromagnetic"}, "notes_on_the_results": {"notes": ["In this calculation it is an insulator.", "All of one atom's couplings add up to: Mn1 +72.4, Mn2 +39.2 meV. In such a sum each counts as positive where it favours this order. The model fades them out between 7 and 14 Å, and each sum is of the faded ones, though the chief couplings are given whole. Pairs that the crystal's symmetry relates have different couplings in this order, which no Heisenberg model on a rigid lattice would give. The couplings are therefore averaged, and then add up to: Mn1 +70.7, Mn2 +37.8 meV. In the model, parallel spins lie 90 meV per spin above this order, with the structure held.", "Cooled in UppASD, the model ends in a spiral or canted state, 8.1 meV per spin below this order. That gain is 24.9% of the cooled state's energy. In that state the Mn1–Mn2 pairs at 4.14 Å that are parallel in this order have a mean cosine of −0.49, and the Mn1–Mn2 pairs at 4.14 Å that are opposed in this order have a mean cosine of −0.49. That is for the averaged couplings. With those that were calculated, a small turn lowers this order's energy markedly, so a canted state or another order may lie lower.", "In a classical Monte Carlo (UppASD) the cooled state orders at 105 K, against 253 K in mean field. Since that state isn't the collinear order that was calculated, neither of its temperatures is given as a value. Couplings from small turns may not hold so far from the calculated order, so they suggest only that turning some spins would lower it.", "The remaining notes are on the crystal's structure and ground state.", "A non-collinear magnetic order, of which none was calculated, is likely to be lower.", "In its magnetic order, a distortion strains the crystal by up to 0.4%, which is averaged out in the structure that is given."]}, "run_times": {"this_property": ["r²SCAN single point (32 atoms, 24 k-points, spin-polarised, light settings): 20 s on 16 vCPUs (AMD EPYC).", "r²SCAN single point with exchange couplings (32 atoms, 24 k-points, spin-polarised): 16 min on 32 vCPUs (AMD EPYC).", "UppASD, classical Heisenberg Monte Carlo temperature scan with the model's ground state (12 spins and 1,024 couplings per cell, supercells of some thousands of spins): 32 s on 16 vCPUs (AMD EPYC).", "Together these used 8.7 vCPU-hours."]}}